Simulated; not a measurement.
{"material": "NbB₂ on GaN(000-1)", "family": "contacts to nitride semiconductors", "design": {"semiconductor": "GaN", "face": "(000-1)", "contact": "NbB2"}, "name": "NbB₂ on GaN(000-1)", "semiconductor": "GaN", "semiconductor_face": "(000-1)", "contact": "NbB2", "contact_structure": "AlB₂ type", "contact_space_group": "P6/mmm", "spin": "none, so any magnetic order is left out", "terminating_element": null, "segregated_element": null, "method": "Periodic cells of alternating semiconductor and contact, each with two interfaces and its own orientation of the contact, which takes the strain. The learned potential PET-MAD chose each cell's endings and arrangement. Our DFT code then relaxed all but the semiconductor's middle in r²SCAN (PAW, 480 eV). A barrier joins r²SCAN's Fermi level to the bulk's HSE06 band edges through the electrostatic potential in that middle, with spin–orbit coupling in the valence edge. It is the named face's, and the interface energy is the mean of that face's and the opposite one's. The interface energy is against the bulk semiconductor and the strained contact, whose strain energy is the learned potential's, at the chemical potentials given, and against the pure element for any added atoms. A relaxation has settled once its forces are under 0.12 eV/Å and the next step promises under 0.03 eV, or once they are under 0.35 eV/Å and two steps have gained under 0.03 eV.", "check_against_measurements": {"summary": "This method failed its comparison with measurements on such contacts. Against published electron barriers of 13 contacts on GaN and AlN, it was 1.16 eV off (root mean square), though studies of n-type and p-type layers differ by more than that among themselves. Within one study, the difference between two contacts was 1.00 eV off, which is worse than the 0.42 eV of predicting none. AlGaN₂, BN, most compounds and interface energies are unchecked. That comparison came before the search was made to favour stoichiometric faces, and a rerun of most of its cases was still worse than predicting none. The calculated gaps of GaN and AlN are 3.15 and 5.61 eV, against a measured 3.43 (Liu et al., MRS Proceedings) and 6.02 (Physical Review B 82, 075208, 2010). So these values are this method's, and aren't known to be a real contact's.", "properties": {}}, "notes": ["with one cell, the barrier is that of the arrangement found, and another search could give a different one", "on this polar face the barrier is rough, as the potential's slope in the semiconductor's middle is followed in a straight line to the face", "every interface is clean and at 0 K; the search lets the outer 3 to 4 Å of each crystal mix, which for a reactive metal can take up most or all of the contact, as that may be only 11 Å thick", "the search is short and can miss the lowest arrangement, and the barriers have no image lowering or band bending", "the k-mesh is shifted to leave out the zone's centre, so states at a band's very edge aren't sampled; a negative barrier means that the Fermi level lies in the band, and its size is rough", "VASP supplied the band edges' small steps from the k-mesh to the true extrema, and the spin–orbit shift", "the search could add or remove outer atoms, so the element that meets the contact needn't be the one that usually ends this face"], "caution": "Some of these results are doubtful; see the notes after them.", "electron_barrier_eV": 1.0, "hole_barrier_eV": 2.15, "hse06_band_gap_eV": 3.15, "interface_energy_J_per_m2": 0.38, "values_are": "means over the cells", "cells_without_a_result": 0, "barrier_standard_error_eV": 0.27, "barrier_standard_error_is": "from the 0.27 eV by which such a contact's cells usually scatter", "chemical_potentials_against_the_elements_eV": {"Ga": -0.65, "N": -0.65, "Nb": -1.13, "B": -0.57}, "cells": [{"contact_face": "(0001)", "contact_strains_percent": [2.8, 2.8], "area_angstrom2": 26.4, "formula": "B24Ga24N27Nb15", "electron_barrier_eV": 1.0, "hole_barrier_eV": 2.15, "interface_energy_J_per_m2": 0.38, "rough_electron_barrier_at_the_opposite_face_eV": 1.88, "k_mesh": [6, 6, 1], "largest_force_eV_per_angstrom": 0.076, "relaxation_settled": true, "thickest_mixed_layer_angstrom": 0.0, "contact_atoms": 39, "contact_atoms_over_3.6_angstrom_from_the_semiconductors": 27, "structure_from_the_learned_potential": {"lattice_angstrom": [[4.783, 2.761, 0.0], [-4.783, 2.761, 0.0], [-1.589, 0.931, 37.141]], "species": ["B", "B", "B", "B", "B", "B", "Nb", "Nb", "Nb", "N", "N", "N", "Ga", "Ga", "Ga", "N", "N", "N", "Ga", "Ga", "Ga", "N", "N", "N", "Ga", "Ga", "Ga", "N", "N", "N", "Ga", "Ga", "Ga", "N", "N", "N", "Ga", "Ga", "Ga", "N", "N", "N", "Ga", "Ga", "Ga", "N", "N", "N", "Ga", "Ga", "Ga", "N", "N", "N", "Ga", "Ga", "Ga", "N", "N", "N", "Nb", "Nb", "Nb", "B", "B", "B", "B", "B", "B", "Nb", "Nb", "Nb", "B", "B", "B", "B", "B", "B", "Nb", "Nb", "Nb", "B", "B", "B", "B", "B", "B", "Nb", "Nb", "Nb"], "cartesian_positions_angstrom": [[1.591, 0.917, -12.838], [3.185, 3.679, -12.838], [-0.003, 3.679, -12.838], [-1.597, 4.597, -12.818], [-0.003, 1.836, -12.818], [1.591, 4.597, -12.818], [-1.595, 2.76, -11.161], [4.782, 2.76, -11.161], [1.593, 2.76, -11.161], [-0.0, 3.677, -10.027], [3.188, 3.677, -10.027], [1.594, 0.916, -10.027], [0.0, 3.678, -8.093], [-1.594, 0.917, -8.093], [1.595, 0.917, -8.093], [-1.594, 2.758, -7.463], [1.594, 2.758, -7.463], [-0.0, -0.003, -7.463], [-1.594, 2.761, -5.507], [0.0, -0.0, -5.507], [1.595, 2.761, -5.507], [-3.188, 3.681, -4.874], [3.188, 3.681, -4.874], [-0.0, 3.681, -4.874], [-3.188, 3.682, -2.917], [3.188, 3.682, -2.917], [0.0, 3.682, -2.917], [-1.594, 2.761, -2.277], [0.0, 0.0, -2.277], [1.594, 2.761, -2.277], [-1.594, 2.761, -0.32], [0.0, 0.0, -0.32], [1.594, 2.761, -0.32], [-3.188, 3.682, 0.32], [3.188, 3.682, 0.32], [0.0, 3.682, 0.32], [-3.188, 3.682, 2.277], [3.188, 3.682, 2.277], [0.0, 3.682, 2.277], [-1.594, 2.761, 2.917], [0.0, 0.0, 2.917], [1.594, 2.761, 2.917], [-1.593, 2.764, 4.861], [0.001, 0.003, 4.861], [1.595, 2.764, 4.861], [-3.188, 3.684, 5.512], [3.189, 3.684, 5.512], [0.0, 3.684, 5.512], [-3.188, 3.686, 7.45], [0.0, 3.686, 7.45], [-1.594, 0.924, 7.45], [0.0, 0.003, 8.107], [1.594, 2.765, 8.107], [-1.594, 2.765, 8.107], [1.597, 2.765, 10.038], [-1.592, 2.765, 10.038], [0.002, 0.004, 10.038], [1.596, 0.925, 10.675], [0.002, 3.686, 10.675], [-1.592, 0.925, 10.675], [1.596, 0.928, 12.752], [0.002, 3.689, 12.752], [-1.592, 0.928, 12.752], [3.189, 1.847, 14.337], [-3.188, 1.847, 14.337], [0.0, 1.847, 14.337], [-1.594, 2.766, 14.342], [1.595, 2.766, 14.343], [0.0, 0.005, 14.343], [-1.593, 0.927, 16.041], [0.001, 3.688, 16.041], [1.595, 0.927, 16.041], [1.595, 2.768, 17.687], [-1.594, 2.768, 17.687], [0.0, 0.006, 17.687], [3.189, 1.848, 17.688], [0.0, 1.848, 17.688], [-3.188, 1.848, 17.688], [-1.592, 0.929, 19.346], [0.002, 3.69, 19.346], [1.596, 0.929, 19.346], [1.595, 2.768, 20.995], [-1.593, 2.768, 20.995], [0.001, 0.007, 20.995], [3.19, 1.849, 21.0], [0.001, 1.849, 21.0], [-3.187, 1.849, 21.0], [-1.592, 0.93, 22.643], [0.002, 3.691, 22.643], [1.597, 0.93, 22.643]]}, "structure_relaxed_in_r2scan": {"lattice_angstrom": [[4.783, 2.761, 0.0], [-4.783, 2.761, 0.0], [-1.592, 0.926, 36.945]], "species": ["B", "B", "B", "B", "B", "B", "Nb", "Nb", "Nb", "N", "N", "N", "Ga", "Ga", "Ga", "N", "N", "N", "Ga", "Ga", "Ga", "N", "N", "N", "Ga", "Ga", "Ga", "N", "N", "N", "Ga", "Ga", "Ga", "N", "N", "N", "Ga", "Ga", "Ga", "N", "N", "N", "Ga", "Ga", "Ga", "N", "N", "N", "Ga", "Ga", "Ga", "N", "N", "N", "Ga", "Ga", "Ga", "N", "N", "N", "Nb", "Nb", "Nb", "B", "B", "B", "B", "B", "B", "Nb", "Nb", "Nb", "B", "B", "B", "B", "B", "B", "Nb", "Nb", "Nb", "B", "B", "B", "B", "B", "B", "Nb", "Nb", "Nb"], "cartesian_positions_angstrom": [[1.593, 0.919, -12.808], [3.188, 3.68, -12.808], [-0.001, 3.68, -12.808], [-1.595, 4.6, -12.778], [-0.001, 1.839, -12.778], [1.593, 4.6, -12.778], [-1.595, 2.754, -11.185], [4.782, 2.754, -11.185], [1.594, 2.754, -11.185], [-0.001, 3.68, -10.028], [3.188, 3.68, -10.028], [1.594, 0.919, -10.028], [-0.0, 3.68, -8.101], [-1.595, 0.919, -8.101], [1.594, 0.919, -8.101], [-1.595, 2.76, -7.456], [1.594, 2.76, -7.456], [-0.0, -0.001, -7.456], [-1.594, 2.76, -5.51], [-0.0, -0.001, -5.51], [1.594, 2.76, -5.51], [-3.189, 3.681, -4.864], [3.188, 3.681, -4.864], [-0.0, 3.681, -4.864], [-3.188, 3.682, -2.917], [3.188, 3.682, -2.917], [0.0, 3.682, -2.917], [-1.594, 2.761, -2.277], [0.0, 0.0, -2.277], [1.594, 2.761, -2.277], [-1.594, 2.761, -0.32], [0.0, 0.0, -0.32], [1.594, 2.761, -0.32], [-3.188, 3.682, 0.32], [3.188, 3.682, 0.32], [0.0, 3.682, 0.32], [-3.188, 3.682, 2.277], [3.188, 3.682, 2.277], [0.0, 3.682, 2.277], [-1.594, 2.761, 2.917], [0.0, 0.0, 2.917], [1.594, 2.761, 2.917], [-1.594, 2.762, 4.87], [0.0, 0.001, 4.87], [1.594, 2.762, 4.87], [-3.188, 3.683, 5.512], [3.189, 3.683, 5.512], [0.0, 3.683, 5.512], [-3.188, 3.683, 7.466], [0.0, 3.683, 7.466], [-1.594, 0.922, 7.466], [0.0, 0.002, 8.105], [1.595, 2.763, 8.105], [-1.594, 2.763, 8.105], [1.595, 2.765, 10.065], [-1.594, 2.765, 10.065], [0.001, 0.004, 10.065], [1.595, 0.924, 10.695], [0.001, 3.686, 10.695], [-1.594, 0.924, 10.695], [1.595, 0.924, 12.819], [0.001, 3.685, 12.819], [-1.593, 0.924, 12.819], [3.19, 1.846, 14.331], [-3.187, 1.846, 14.331], [0.001, 1.846, 14.331], [-1.593, 2.767, 14.336], [1.595, 2.767, 14.336], [0.001, 0.005, 14.336], [-1.593, 0.925, 16.016], [0.001, 3.686, 16.016], [1.595, 0.925, 16.016], [1.595, 2.765, 17.628], [-1.593, 2.765, 17.628], [0.001, 0.004, 17.628], [3.19, 1.85, 17.624], [0.001, 1.85, 17.624], [-3.187, 1.85, 17.624], [-1.593, 0.929, 19.27], [0.001, 3.691, 19.27], [1.595, 0.929, 19.27], [1.595, 2.765, 20.882], [-1.593, 2.765, 20.882], [0.001, 0.003, 20.882], [3.19, 1.849, 20.906], [0.001, 1.849, 20.906], [-3.187, 1.849, 20.906], [-1.593, 0.931, 22.512], [0.001, 3.693, 22.512], [1.595, 0.931, 22.512]]}}], "notes_on_the_results": {"known_limit": "This design's search didn't favour stoichiometric faces.", "notes": ["in cell 1 the two interfaces together hold much more N than the semiconductor's formula gives, as the search could add and remove atoms; a real contact with less N to draw on could have another barrier", "the chemical potentials given are in the middle of the range that the two crystals allow; the search could add or remove atoms at those, as if from a reservoir, and the interface energy includes what that gained; had the two crystals been their only source, with pure elements left over, the same cells would give about 2.0 J/m², or less if those elements reacted in turn"]}, "run_times": ["structure search with the learned potential PET-MAD, 3 runs (90 to 224 atoms): 548 to 1,229 s each on 16 vCPUs (AMD EPYC).", "r²SCAN relaxation in our DFT code (90 atoms): 140 s on 16 vCPUs (AMD EPYC).", "r²SCAN single point in our DFT code (90 atoms): 174 s on 16 vCPUs (AMD EPYC)."]}